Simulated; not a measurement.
{"formula": "Hg3MnS2F6", "space_group": "P-3m1", "property": "effective masses", "method": {"name": "r²SCAN+U+rVV10 without spin–orbit coupling or phonons, as the bare bands' conductivity masses, averaged over each edge's carriers at 300 K", "program": "The DFT code and BoltzTraP2 26.3.1"}, "notes": ["A carrier's mass is the harmonic mean over directions.", "The distance to the next band is the least at one k-point, among the states within 0.1 eV of the edge.", "A density-of-states mass is that of one band with both spins which would hold as many carriers.", "Spin–orbit coupling on its heavy atoms can change the masses markedly.", "Spin–orbit coupling splits a degenerate valence top, and can make the holes' density-of-states mass lighter.", "The moments are held in their order, which a real crystal may have lost at 300 K. Another order, even of nearly the same energy, can halve or double a heavy mass.", "These masses can depend strongly on the U, and with the same U two codes differed by a quarter in one of our tests. Real carriers in such a crystal may hop as small polarons, which are left out.", "The remaining notes are on the crystal's structure and ground state.", "In our tests on five chlorides and bromides, the gap in r²SCAN with a U was up to 1.5 eV too narrow. We have tested no fluoride, whose gap may be several eV too narrow.", "r²SCAN+U+rVV10 can choose the wrong magnetic order, or give one to a crystal that really has none."], "caution": "Some of these results are doubtful; see the notes after them.", "structure": {"cell": {"a": 7.409, "c": 4.459}, "sites": [["Hg", "3e", 0.5, 0, 0], ["Mn", "1b", 0, 0, 0.5], ["S", "2d", "1/3", "2/3", 0.2255], ["F", "6i", 0.1168, 0.8832, 0.2721]], "relaxed_in": "r²SCAN+U+rVV10 (U = 1.7 eV on Mn)", "starting_structure": "a calculated one, made by putting other elements into a structure from the Materials Project or the Crystallography Open Database and relaxing it with the learned potential PET-OMat"}, "values": {"electron_mass_mₑ": 0.73, "electron_masses_by_direction_mₑ": {"in the ab plane": 0.67, "along c": 0.91}, "electron_density_of_states_mass_mₑ": 0.71, "effective_density_of_conduction_states_at_300_K_per_cm3": 1.5e+19, "conduction_bottom_at": "Γ", "distance_to_the_next_conduction_band_of_its_spin_eV": 0.5, "distance_to_the_conduction_bottom_of_the_other_spin_eV": 0.0, "hole_mass_mₑ": 3.8, "hole_masses_by_direction_mₑ": {"in the ab plane": 3.5, "along c": 4.4}, "hole_density_of_states_mass_mₑ": 4.2, "effective_density_of_valence_states_at_300_K_per_cm3": 2.2e+20, "valence_top_at": "Γ", "distance_to_the_next_valence_band_of_its_spin_eV": 0.0, "distance_to_the_valence_top_of_the_other_spin_eV": 0.16}, "ground_state": {"method": "r²SCAN+U+rVV10", "program": "dft", "energy_above_hull_meV_per_atom": 50, "magnetic_order": "ferromagnetic", "kind_of_order_is_decided_in_this_method": false}, "notes_on_the_results": {"notes": ["Two bands of one spin meet at the valence top, to within 5 meV.", "HSE06 puts the valence top at M, so the holes' masses may differ from these.", "The remaining notes are on the crystal's structure and ground state.", "The magnetic order is undecided, since the lowest states are too close to rank with confidence.", "The gap depends on the order: in r²SCAN+U+rVV10 and on the same k-points, another state, with opposed spins and no net moment, has a gap that is 0.13 eV wider."], "on_the_method": {"known_error": "We have no test on magnets or on bands as narrow as its holes', whose masses depend strongly on the functional and the U, and whose real carriers often hop as small polarons."}}, "run_times": {"this_property": ["r²SCAN+U+rVV10 single point with band energies, 5 runs (12 atoms, 250 k-points, spin-polarised): from 18 s (bands at 31 k-points) to 27 s (bands at 320 k-points) on 16 vCPUs (Intel Xeon), summing to 1.9 min.", "BoltzTraP2, band interpolation and Boltzmann transport (12 atoms, 14 bands, 463 irreducible k-points): 6 s on 4 vCPUs (Intel Xeon).", "Together these used 32 vCPU-minutes."]}}